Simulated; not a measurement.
{"formula": "La5AuGa4", "space_group": "P4/mmm", "property": "electric field gradients and quadrupole couplings", "method": {"name": "r²SCAN", "program": "dft", "known_error": "These runs use's own PAW data, which differ from the ground state's."}, "notes": ["The gradients are for atoms at rest. Vzz is the tensor's principal value of largest size. A coupling is the size of eQVzz/h, for the isotope's tabulated quadrupole moment Q (Stone, IAEA, INDC(NDS)-0833, 2021). A site's number counts its element's sites in the structure's order.", "Spin–orbit coupling is left out, which can move the gradients at and beside Au. In our tests it moved some heavy elements' by next to nothing, and Bi's in Bi₂Se₃ by over half."], "values": {"sites": {"La1": {"Vzz_1e21_V_per_m2": -1.19, "asymmetry": 0.0, "isotope": "139La", "quadrupole_coupling_size_MHz": 5.91, "highest_NQR_line_MHz": 1.27}, "La2": {"Vzz_1e21_V_per_m2": -1.27, "asymmetry": 0.0, "isotope": "139La", "quadrupole_coupling_size_MHz": 6.33, "highest_NQR_line_MHz": 1.36}, "La3": {"Vzz_1e21_V_per_m2": -1.86, "asymmetry": 0.0, "isotope": "139La", "quadrupole_coupling_size_MHz": 9.24, "highest_NQR_line_MHz": 1.98}, "Au": {"Vzz_1e21_V_per_m2": -5.85, "asymmetry": 0.0, "Vzz_axis": "along c", "isotope": "197Au", "quadrupole_coupling_size_MHz": 77.3, "highest_NQR_line_MHz": 38.7}, "Ga1": {"Vzz_1e21_V_per_m2": 0.15, "asymmetry": 0.0, "isotope": "69Ga", "quadrupole_coupling_size_MHz": 0.619, "highest_NQR_line_MHz": 0.309}, "Ga2": {"Vzz_1e21_V_per_m2": -1.88, "asymmetry": 0.0, "isotope": "69Ga", "quadrupole_coupling_size_MHz": 7.79, "highest_NQR_line_MHz": 3.9}}}, "structure": {"cell": {"a": 3.752, "c": 19.048}, "sites": [["La", "1a", 0, 0, 0], ["La", "2g", 0, 0, 0.1992], ["La", "2g", 0, 0, 0.3985], ["Au", "1d", 0.5, 0.5, 0.5], ["Ga", "2h", 0.5, 0.5, 0.0987], ["Ga", "2h", 0.5, 0.5, 0.2994]], "relaxed_in": "r²SCAN", "starting_structure": "a calculated one from the Alexandria database"}, "ground_state": {"method": "r²SCAN", "program": "dft", "energy_above_hull_meV_per_atom": 72, "magnetic_order": "none"}, "notes_on_the_results": {"notes": ["By Löwdin's projections in the DFT code, Au's d orbitals hold 9.61 electrons, and dxy + dx²−y² − (dxz + dyz)/2 − dz² is −0.01, with z along the axis of Vzz. These counts move charge from anions to cations, so they compare only between sites with like neighbours, and to about 0.03 electron. A positive imbalance makes Vzz more positive, but uneven p orbitals, which aren't counted, often outweigh it.", "The gradient at Au is less sure than the known error says. Those of linear gold(I) were 11 to 38% too small, and those of square-planar gold(III) up to 1.9 mm/s off, most of all where the measured one is near zero.", "At La1, La2, La3, Ga1 and Ga2, a coarser mesh of k-points may change the gradient by up to a quarter, or by 0.04 × 10²¹ V/m² where it is small."]}, "run_times": {"this_property": ["r²SCAN single point with electric field gradients (10 atoms, 1,452 k-points): 34 s on 4 vCPUs (AMD EPYC).", "r²SCAN single point with electric field gradients on a coarser k-mesh as a check (10 atoms, 864 k-points): 52 s on 4 vCPUs (Intel Xeon).", "r²SCAN single point (10 atoms, 507 k-points): 61 s on 4 vCPUs (AMD EPYC).", "Together these used 9.8 vCPU-minutes."]}}